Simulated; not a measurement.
{"material": "amorphous C₈₄H₁₁Si₅ at 2.723 g/cm³", "nominal_atomic_percent": {"C": 84.0, "H": 11.0, "Si": 5.0}, "how_its_cells_were_made": "Learned potentials (NEPs) cooled 6 melts of about 108 atoms (starting temperature 4000 K) at 35 to 560 K/ps, at the stated density. Of several coolings of each, the amorphous one of lowest energy was annealed by the learned potential PET-MAD. The amorphous ones were 6 from NEP89. VASP, in r²SCAN+rVV10 without spin, then relaxed each glass's atoms at 0 K. Springs hindered gas molecules from forming while it was hot. The density is an input. So fast a quench leaves far more dangling bonds than a real film has, and the composition may really crystallise or unmix.", "cell": "Number 2 of 6. One cell's values scatter about the glass's.", "atoms_in_the_cell": {"C": 92, "H": 12, "Si": 6}, "structure": {"method": "A learned potential's quench, last relaxed in r²SCAN+rVV10 by our DFT code.", "cubic_cell_side_angstrom": 9.221, "positions_angstrom": {"C": [[1.35, 2.37, 6.84], [0.36, 1.2, 4.74], [4.41, 6.0, 5.37], [3.31, 0.19, 7.71], [5.76, 1.31, 4.75], [4.24, 1.46, 4.67], [3.41, 7.26, 3.21], [2.39, 5.35, 4.24], [6.23, 3.65, 4.0], [0.56, 8.32, 8.61], [1.93, 7.5, 3.61], [4.06, 1.32, 8.28], [1.67, 2.04, 0.81], [7.82, 9.16, 0.41], [6.93, 4.58, 6.64], [0.81, 5.35, 8.93], [6.46, 7.46, 6.78], [1.05, 8.22, 2.71], [1.89, 7.48, 8.45], [5.83, 0.0, 1.99], [8.26, 0.19, 2.79], [0.74, 9.15, 5.32], [3.64, 7.25, 1.67], [6.26, 3.41, 9.05], [6.33, 7.08, 9.19], [7.59, 8.44, 7.07], [6.12, 2.19, 0.41], [7.41, 7.71, 0.56], [3.31, 0.21, 4.21], [2.68, 2.92, 6.95], [1.39, 6.19, 4.0], [3.57, 2.53, 8.03], [0.12, 6.71, 6.86], [0.14, 0.02, 0.32], [8.87, 1.29, 3.53], [8.17, 7.08, 1.72], [3.83, 7.11, 6.33], [3.63, 4.93, 1.62], [3.16, 2.02, 2.67], [5.62, 7.31, 7.95], [7.22, 0.54, 1.77], [2.74, 2.6, 1.5], [6.41, 0.05, 4.51], [8.8, 7.84, 7.66], [3.44, 3.7, 0.88], [8.85, 8.14, 2.61], [4.45, 4.59, 5.99], [0.16, 3.64, 3.66], [8.02, 4.61, 7.7], [1.57, 7.13, 6.97], [2.45, 7.56, 6.04], [2.19, 4.22, 5.04], [5.25, 1.06, 9.14], [4.96, 0.06, 0.96], [1.01, 2.97, 9.22], [2.6, 0.8, 3.05], [4.12, 2.46, 3.55], [0.05, 5.95, 4.39], [5.5, 4.28, 7.01], [2.9, 6.09, 1.07], [1.11, 3.42, 4.73], [0.55, 4.23, 0.67], [7.64, 3.87, 8.95], [1.59, 0.23, 2.32], [7.13, 1.93, 1.38], [6.63, 3.14, 6.31], [4.24, 4.85, 2.91], [1.09, 0.81, 1.13], [4.27, 8.29, 3.85], [8.75, 2.59, 3.02], [8.28, 4.1, 1.06], [3.96, 3.61, 8.86], [5.21, 4.23, 8.46], [3.69, 8.48, 0.78], [7.49, 2.2, 7.12], [5.04, 3.55, 3.11], [3.31, 8.11, 8.53], [0.86, 2.3, 5.48], [9.17, 5.53, 7.83], [6.35, 2.68, 4.98], [7.09, 4.89, 3.89], [8.6, 6.71, 5.44], [1.9, 6.23, 0.09], [3.74, 5.87, 3.92], [8.62, 4.83, 3.91], [4.25, 7.19, 7.76], [3.07, 3.94, 6.09], [8.02, 2.85, 1.84], [2.07, 8.45, 4.9], [0.53, 2.65, 7.99], [8.38, 3.09, 7.88], [5.66, 8.55, 3.28]], "H": [[2.89, 9.17, 0.99], [4.83, 4.03, 5.13], [5.35, 3.29, 2.09], [3.7, 0.02, 6.71], [1.13, 4.39, 1.58], [0.86, 0.12, 6.39], [3.9, 1.85, 5.64], [4.71, 6.97, 1.68], [2.28, 0.52, 7.59], [6.13, 7.55, 3.22], [8.11, 1.73, 6.36], [9.05, 6.64, 1.23]], "Si": [[8.17, 8.54, 5.22], [5.24, 7.85, 5.4], [6.94, 0.66, 8.1], [5.58, 5.56, 0.64], [7.34, 5.43, 2.11], [6.9, 6.0, 5.51]]}}, "density": {"method": "It's an input.", "g_per_cm3": 2.72}, "pressure": {"method": "The static pressure at that density, in r²SCAN+rVV10 by our DFT code.", "known_error": "It was within 1.5 GPa of VASP's in 19 films. It depends on the quench, and isn't a prediction of a deposited film's stress.", "gpa": 9.5}, "thermal_conductivity": {"method": "Calculated by the harmonic theory of Allen and Feldman, in r²SCAN+rVV10 without spin, by our plane-wave PAW DFT code. That relaxed the cell's atoms again at its volume, to 0.003 eV/Å, and found its force constants by perturbation theory, at 500 eV and the k-point (¼, ¼, ¼). They were interpolated to 4×4×4 wavevectors. The long-ranged forces of the Born charges are left out in this cell, where the filled and empty levels at that k-point, which may be a defect's, lie within 0.5 eV, and the levels there are smeared by 0.05 eV. A mode's diffusivity sums its couplings to the others by the heat flux, and we gave that sum's delta function a Gaussian's standard deviation of 2.6 meV, which is four spacings of the lower half of the modes. The modes have Bose–Einstein statistics, and the structure is frozen at every temperature. Anharmonicity, the long free paths of sound waves, any electrons' heat and a film's interfaces are left out.", "known_error": "It failed its check, and can read far too low. For 17 films of silicon nitride, silicon and carbon at room temperature, it gave a median 0.7 of the measured value, and 0.4 to 1.0 for eight in ten. It told them apart no better than one constant does. Hydrogenated silicon came out at a third of the measured value, and a bulk diamond-like carbon at under a tenth. Three carbon films read 0.8 to 1.5 at room temperature, and 0.4 to 0.9 at 100 K.", "cautions": ["Some of these results are doubtful; see the notes after them."], "at_300_k_w_per_m_k": 1.8, "along_x_y_and_z_at_300_k_w_per_m_k": [1.93, 1.73, 1.75], "by_temperature_w_per_m_k": {"100 K": 0.452, "150 K": 0.833, "200 K": 1.2, "250 K": 1.53, "300 K": 1.8, "400 K": 2.21, "500 K": 2.48, "600 K": 2.66}, "notes_on_the_results": {"cautions": ["In this cell, halving or doubling the Gaussian changes the value at 100 K by 23%."]}}, "run_times": ["r²SCAN+rVV10 relaxation, perturbation theory and Allen–Feldman sums in our DFT code (110 atoms): 342 s on 16 vCPUs (AMD EPYC)."]}